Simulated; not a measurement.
{"material": "amorphous SiO₂/largely crystalline HfO₂ with an oxide layer of 75% Lu and 25% Al", "family": "dipole layers between amorphous silica and largely crystalline hafnia", "design": {"dopant": "Al", "codopant": "Lu", "share": 75}, "added_cations_1e14_per_cm2": {"Al": 1.81, "Lu": 5.44}, "method": "Learned potentials made this structure. NEP89 quenched the two films, and PET-MAD relaxed them, and then, with every mass set to 25 u, melted the middle of the stack at 5000 K, held it at 3200 K for 4.5 ps, cooled it to 1400 K in 9 ps and then to 100 K, and relaxed it. r²SCAN at 500 eV (PAW, Γ point, dipole correction) then relaxed it for up to 12 steps, towards 0.12 eV/Å. Atoms tagged 0 stayed where the potentials put them, and those tagged 2 moved as one body. The undoped stacks' and crystalline oxides' values were calculated beforehand in the DFT code, with the same PAW files. A threshold shift is the vacuum step of a blank, which is the same stack with a layer of HfO₂, less this stack's.", "check_against_measurements": "This method missed its check: for six elements, differences between mean shifts were 0.32 V off, where 0.25 was allowed and predicting no change gives 0.44. That supports a large change's direction, and not its size. The other quantities are unchecked. Measured with Al alone, in other stacks: +40 mV for each 10¹⁴/cm² (Suarez-Segovia et al., IEEE Electron Device Letters), and +0.12 V for 0.56 nm of its oxide (Zheng et al., IEEE Transactions on Electron Devices, 2022). No measured shift was compared for Lu.", "limits": "There is no silicon channel, gate metal or fixed charge, and the layer was put at the interface by hand. The potentials have no explicit long-range electrostatics. PET-MAD's energies favour large dipoles more than r²SCAN's do, so it probably exaggerates differences between layers. The slab's free faces can set its gap. The melt's height is fixed by an assumed volume for each oxide, which the added thickness mostly repeats.", "note": "This is one small glass. Its step scatters from glass to glass by 0.6 to 1.2 V, depending on the layer, so only the mean of many is a prediction. A state's shares are as the DFT code divides it among the atoms, and another division would give other shares.", "zero_of_the_shifts": "The blank only adds HfO₂ to HfO₂, which should shift nothing, yet its vacuum step lies 0.26 ± 0.05 V from that of the stack with no layer, for an unknown cause. So the zero of these shifts is unsure by about that much, and those from the blank were mostly more negative than the measured ones. This layer's mean shift is negative from the blank and positive from the stack with no layer, so the calculation doesn't show which way it moves a threshold.", "threshold_shift_of_all_cells_V": {"mean": -0.116, "standard_error": 0.075, "cells": 128, "mean_from_the_stack_with_no_layer": 0.149}, "r2SCAN": {"vacuum_step_hafnia_less_silica_eV": -0.491, "slab_gap_eV": 4.434, "highest_filled_state_shares": {"O": 0.84, "Si": 0.01, "Hf": 0.01, "Lu": 0.14, "Al": 0.0}, "lowest_empty_state_shares": {"O": 0.53, "Si": 0.04, "Hf": 0.38, "Lu": 0.04, "Al": 0.01}, "threshold_shift_V": -1.136, "largest_force_left_eV_per_angstrom": 0.203, "dopants": {"Al": {"effective_coordination_number": 3.95, "oxygen_bond_angstrom": 1.763, "share_of_its_oxygens_on_Si": 0.25, "share_of_its_oxygens_on_Hf": 0.62}, "Lu": {"effective_coordination_number": 5.5, "oxygen_bond_angstrom": 2.203, "share_of_its_oxygens_on_Si": 0.44, "share_of_its_oxygens_on_Hf": 0.52}}, "Si_O_Si_bridges": 42, "oxygens_on_one_Si": 12, "O_O_bonds": 0}, "structure_from_the_learned_potentials": {"cell_angstrom": [10.5, 10.5, 29.0], "elements": "O O O Si O Si Si Si O O O O O O Si O Si Si O O O O O O Si O Si O O Si Si Si O Si O O O Si Si O O O O O O O O Si O O O Si O Si O O O O O O Si O Si O Si O Si O Si O Si O O O O O O O Hf O O O O O O Hf Hf Hf O Hf O Hf O O Hf O O O O O O O O O O Hf O O Hf O O O O Hf O Hf Hf O O O O Hf O Hf O O Hf O O O Hf Hf O O Hf Hf Hf Hf O Hf Hf O O Hf O O O Lu O Al Al O O Lu O O O Lu O Lu Lu O O Lu", "tags": "10100011111111100111100011000101010111110011101110101110000000100111000011211211212212221111122212121121122211221111222221211221111121222221222111111111111111111111", "positions_angstrom": [[5.192, 0.526, 12.415], [4.009, 0.845, 5.83], [1.713, 2.074, 12.084], [4.506, 9.771, 5.945], [3.148, 3.468, 6.297], [2.521, 4.906, 6.893], [3.419, 4.799, 9.808], [9.115, 2.988, 9.345], [7.458, 0.973, 11.497], [6.563, 7.276, 14.677], [6.512, 3.42, 12.583], [9.633, 2.205, 12.724], [2.35, 5.663, 10.73], [7.764, 9.557, 14.979], [6.848, 2.519, 11.322], [4.399, 2.02, 8.19], [7.486, 9.611, 6.136], [4.107, 2.014, 9.786], [1.503, 7.624, 12.075], [3.325, 0.753, 10.462], [6.852, 9.123, 12.584], [7.993, 0.663, 5.995], [10.472, 0.589, 6.379], [8.596, 8.468, 5.722], [6.362, 10.268, 11.536], [6.434, 6.74, 11.541], [9.773, 7.464, 6.278], [3.448, 8.718, 5.233], [9.188, 4.302, 8.407], [2.328, 0.626, 11.747], [3.411, 1.947, 6.892], [6.559, 8.801, 14.17], [0.634, 7.739, 5.388], [0.322, 2.895, 11.883], [2.069, 1.305, 7.55], [3.97, 7.679, 10.86], [5.121, 9.539, 14.536], [0.302, 8.855, 11.909], [2.416, 7.311, 10.713], [7.89, 3.248, 10.327], [2.666, 6.396, 6.185], [0.243, 10.16, 8.775], [9.948, 8.388, 10.573], [3.118, 3.269, 10.098], [4.069, 5.782, 13.779], [9.349, 5.873, 6.205], [5.966, 9.739, 10.018], [4.39, 0.289, 13.797], [1.699, 7.929, 9.43], [8.902, 1.745, 8.273], [5.529, 2.256, 10.417], [9.834, 4.478, 6.918], [4.883, 5.264, 10.25], [0.29, 6.3, 16.291], [10.455, 2.91, 10.289], [1.863, 9.152, 7.074], [10.144, 7.732, 7.854], [6.03, 9.548, 5.363], [9.42, 3.087, 6.113], [0.948, 4.583, 7.067], [9.185, 1.55, 6.673], [3.348, 5.159, 8.251], [5.357, 6.829, 10.4], [7.209, 9.273, 7.699], [2.166, 7.961, 5.959], [0.534, 4.301, 12.719], [0.202, 8.558, 9.134], [2.882, 1.898, 17.609], [1.078, 0.036, 7.435], [4.611, 9.432, 7.542], [5.838, 8.989, 8.497], [5.655, 7.423, 8.885], [0.545, 9.302, 18.276], [3.066, 0.796, 19.909], [1.638, 4.268, 23.714], [2.757, 4.226, 15.473], [0.323, 2.581, 18.105], [4.077, 0.759, 23.764], [6.577, 2.84, 16.05], [0.8, 6.259, 17.895], [1.673, 2.522, 21.758], [0.667, 2.114, 15.004], [1.637, 0.768, 23.711], [6.89, 7.763, 23.715], [0.574, 0.729, 20.066], [5.514, 4.262, 22.241], [0.266, 4.265, 22.239], [8.183, 6.011, 23.339], [0.436, 4.386, 20.029], [6.866, 2.589, 19.609], [9.934, 10.487, 16.127], [1.967, 5.854, 19.683], [6.221, 6.531, 17.9], [4.08, 4.261, 23.765], [5.514, 0.76, 22.242], [9.327, 0.764, 23.767], [5.764, 9.552, 18.099], [1.675, 9.513, 21.757], [8.681, 6.039, 18.343], [9.33, 4.263, 23.764], [8.126, 0.921, 19.36], [0.602, 7.664, 20.184], [9.646, 2.516, 21.949], [5.821, 2.054, 17.763], [7.836, 3.752, 17.228], [8.181, 9.511, 23.34], [9.651, 9.516, 21.951], [4.398, 2.511, 21.951], [7.119, 9.565, 19.596], [2.926, 4.182, 19.44], [6.924, 6.014, 21.755], [9.649, 6.014, 21.945], [3.088, 7.522, 19.574], [2.459, 2.343, 15.691], [5.739, 7.744, 20.083], [9.67, 4.227, 18.36], [8.18, 2.513, 23.342], [4.399, 9.51, 21.949], [6.926, 9.508, 21.758], [6.889, 4.265, 23.711], [1.639, 7.762, 23.708], [4.408, 0.646, 18.421], [1.675, 6.01, 21.752], [9.745, 7.759, 18.708], [8.043, 2.08, 15.004], [4.4, 6.011, 21.948], [0.263, 0.767, 22.241], [5.701, 0.78, 20.1], [3.287, 9.508, 18.044], [5.83, 4.329, 20.076], [1.958, 9.446, 19.643], [1.857, 2.462, 19.531], [9.331, 7.761, 23.761], [8.327, 3.946, 19.78], [0.266, 7.762, 22.236], [5.518, 7.76, 22.242], [2.93, 6.01, 23.337], [2.929, 2.513, 23.34], [4.079, 7.76, 23.765], [7.047, 6.034, 19.668], [2.931, 9.51, 23.339], [6.923, 2.512, 21.758], [6.886, 0.762, 23.711], [4.572, 7.795, 18.183], [8.276, 7.862, 20.053], [10.05, 9.231, 13.224], [10.026, 4.857, 16.261], [9.471, 0.582, 14.164], [8.441, 9.22, 17.939], [8.895, 9.127, 16.223], [4.079, 5.438, 15.546], [2.894, 0.047, 13.179], [3.844, 6.674, 16.747], [9.9, 0.624, 18.19], [1.185, 10.088, 11.33], [8.028, 5.069, 14.366], [1.191, 6.579, 15.037], [7.545, 5.935, 16.235], [9.554, 7.457, 16.368], [6.23, 5.448, 13.204], [9.535, 3.657, 14.407], [5.675, 4.584, 15.634], [4.224, 1.515, 14.881], [2.015, 5.732, 13.352]]}, "structure_after_r2SCAN": {"cell_angstrom": [10.5, 10.5, 29.0], "elements": "O O O Si O Si Si Si O O O O O O Si O Si Si O O O O O O Si O Si O O Si Si Si O Si O O O Si Si O O O O O O O O Si O O O Si O Si O O O O O O Si O Si O Si O Si O Si O Si O O O O O O O Hf O O O O O O Hf Hf Hf O Hf O Hf O O Hf O O O O O O O O O O Hf O O Hf O O O O Hf O Hf Hf O O O O Hf O Hf O O Hf O O O Hf Hf O O Hf Hf Hf Hf O Hf Hf O O Hf O O O Lu O Al Al O O Lu O O O Lu O Lu Lu O O Lu", "tags": "10100011111111100111100011000101010111110011101110101110000000100111000011211211212212221111122212121121122211221111222221211221111121222221222111111111111111111111", "positions_angstrom": [[5.138, 0.422, 12.317], [4.009, 0.845, 5.83], [1.7, 2.136, 12.024], [4.506, 9.771, 5.945], [3.148, 3.468, 6.297], [2.521, 4.906, 6.893], [3.429, 4.766, 9.796], [9.117, 2.978, 9.32], [7.452, 0.84, 11.47], [6.398, 7.096, 14.507], [6.464, 3.228, 12.566], [9.574, 2.041, 12.484], [2.338, 5.631, 10.682], [7.628, 9.386, 14.798], [6.868, 2.39, 11.29], [4.399, 2.02, 8.19], [7.486, 9.611, 6.136], [4.11, 1.967, 9.785], [1.52, 7.568, 12.035], [3.286, 0.734, 10.483], [6.736, 8.968, 12.454], [7.993, 0.663, 5.995], [10.472, 0.589, 6.379], [8.596, 8.468, 5.722], [6.327, 10.173, 11.473], [6.524, 6.659, 11.426], [9.773, 7.464, 6.278], [3.448, 8.718, 5.233], [9.188, 4.302, 8.407], [2.303, 0.674, 11.783], [3.411, 1.947, 6.892], [6.432, 8.616, 14.028], [0.634, 7.739, 5.388], [0.255, 2.834, 11.755], [2.069, 1.305, 7.55], [3.999, 7.626, 10.852], [4.992, 9.362, 14.391], [0.306, 8.755, 11.912], [2.443, 7.28, 10.692], [7.914, 3.179, 10.341], [2.666, 6.396, 6.185], [0.243, 10.16, 8.775], [9.978, 8.368, 10.543], [3.15, 3.24, 10.103], [4.005, 5.647, 13.54], [9.349, 5.873, 6.205], [5.909, 9.752, 9.957], [4.469, 0.246, 13.757], [1.738, 7.939, 9.415], [8.902, 1.745, 8.273], [5.561, 2.154, 10.363], [9.834, 4.478, 6.918], [4.891, 5.22, 10.242], [0.186, 6.108, 16.026], [10.51, 2.876, 10.15], [1.863, 9.152, 7.074], [10.144, 7.732, 7.854], [6.03, 9.548, 5.363], [9.42, 3.087, 6.113], [0.948, 4.583, 7.067], [9.185, 1.55, 6.673], [3.348, 5.159, 8.251], [5.382, 6.785, 10.366], [7.209, 9.273, 7.699], [2.166, 7.961, 5.959], [0.326, 4.24, 12.571], [0.233, 8.553, 9.12], [2.72, 1.643, 17.153], [1.078, 0.036, 7.435], [4.611, 9.432, 7.542], [5.838, 8.989, 8.497], [5.655, 7.423, 8.885], [0.372, 9.046, 17.974], [2.875, 0.572, 19.516], [1.432, 4.004, 23.379], [2.658, 3.958, 15.004], [0.132, 2.309, 17.803], [3.871, 0.495, 23.429], [6.349, 2.57, 15.699], [0.666, 6.075, 17.616], [1.468, 2.257, 21.422], [0.518, 1.908, 14.741], [1.431, 0.504, 23.375], [6.684, 7.498, 23.38], [0.396, 0.468, 19.757], [5.309, 3.998, 21.906], [0.061, 4.0, 21.903], [7.977, 5.747, 23.003], [0.248, 4.135, 19.699], [6.669, 2.317, 19.296], [9.828, 10.281, 15.874], [1.788, 5.601, 19.36], [6.052, 6.274, 17.609], [3.874, 3.997, 23.43], [5.309, 0.496, 21.907], [9.122, 0.5, 23.431], [5.591, 9.293, 17.743], [1.47, 9.248, 21.421], [8.532, 5.779, 18.043], [9.125, 3.999, 23.429], [7.928, 0.653, 19.079], [0.421, 7.406, 19.871], [9.44, 2.252, 21.613], [5.682, 1.824, 17.469], [7.728, 3.511, 16.845], [7.975, 9.247, 23.005], [9.445, 9.252, 21.616], [4.192, 2.247, 21.616], [6.918, 9.296, 19.263], [2.736, 3.918, 19.092], [6.719, 5.749, 21.42], [9.443, 5.749, 21.61], [2.905, 7.273, 19.276], [2.355, 2.064, 15.243], [5.54, 7.49, 19.753], [9.475, 3.948, 18.026], [7.974, 2.249, 23.006], [4.194, 9.246, 21.613], [6.72, 9.243, 21.422], [6.684, 4.001, 23.376], [1.433, 7.498, 23.373], [4.232, 0.399, 18.046], [1.47, 5.746, 21.417], [9.562, 7.509, 18.419], [7.88, 1.868, 14.706], [4.194, 5.746, 21.613], [0.058, 0.502, 21.906], [5.482, 0.5, 19.758], [3.115, 9.242, 17.716], [5.628, 4.061, 19.752], [1.789, 9.191, 19.314], [1.666, 2.223, 19.202], [9.125, 7.497, 23.426], [8.116, 3.691, 19.438], [0.061, 7.498, 21.901], [5.312, 7.496, 21.906], [2.725, 5.746, 23.002], [2.724, 2.248, 23.004], [3.874, 7.496, 23.43], [6.875, 5.745, 19.35], [2.725, 9.245, 23.004], [6.717, 2.247, 21.423], [6.681, 0.497, 23.376], [4.388, 7.535, 17.888], [8.078, 7.596, 19.744], [9.955, 9.006, 13.187], [9.968, 4.646, 15.979], [9.339, 0.432, 13.95], [8.281, 8.974, 17.634], [8.825, 8.898, 15.942], [3.972, 5.187, 15.275], [2.878, 0.348, 13.331], [3.645, 6.341, 16.518], [9.711, 0.373, 17.933], [1.202, 10.059, 11.493], [7.978, 5.002, 14.093], [1.134, 6.443, 14.826], [7.415, 5.698, 16.007], [9.423, 7.224, 16.082], [6.162, 5.313, 13.022], [9.35, 3.489, 14.201], [5.574, 4.388, 15.349], [4.556, 1.459, 14.84], [1.938, 5.52, 13.189]]}, "run_times": ["melt and quench of 2 cells with the learned potential PET-MAD, 64 runs (164 atoms): 2,341 to 5,345 s each on 4 vCPUs (AMD EPYC, Intel Xeon).", "r²SCAN relaxation, 128 runs (164 atoms): 129 to 1,800 s each on 16 vCPUs (AMD EPYC, Intel Xeon).", "HSE06 single point, 4 runs (164 atoms): 453 to 1,175 s each on 16 vCPUs (AMD EPYC, Intel Xeon)."]}